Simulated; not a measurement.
{"formula": "Sr6FeIr2O12", "space_group": "C2/m", "property": "surface energy and work function", "of": {"face": "(0 0 1)", "termination": "3 O, with 3 Sr at 0.20 Å beneath it as cut"}, "method": {"name": "r²SCAN on a slab", "program": "dft", "known_error": "In our r²SCAN tests on four faces of Fe and Ni, work functions were 0.25 to 1.0 eV too low, and Fe's mean surface energy matched measurement; other magnets' are untested."}, "notes": ["The slab was started in the crystal's magnetic order, and no other was tried at the face.", "The surface stress is rough: in our test on one face of a metal, it went from 0.8 to 1.9 N/m with the mesh and the thickness.", "The moments are sizes, for each element's outermost atoms, however deep those lie. Each is within a sphere whose radius is about 0.4 of its atom's shortest bond, so a change in that bond at the face changes the value by that alone.", "The cut breaks 13.1 Sr–O (2.43 to 2.46 Å) bonds per nm², for the two new faces together.", "The slab's atoms weren't shaken in DFT, so any distortion that orders the orbitals at the face may have been missed. In our tests with a U on six faces whose ions have a choice of orbitals, shaking lowered two surface energies, by 12 and 23%.", "The slab is bare and stoichiometric. A learned potential (PET-OMat) chose its cut and starting positions, from which r²SCAN relaxed it. A reconstruction may have been missed, and no other thickness was tried.", "The values leave out spin–orbit coupling.", "The remaining notes are on the crystal's structure and ground state.", "Without a U, r²SCAN can turn an insulating oxide or halide with moments into a metal.", "The magnetic orders were compared without spin–orbit coupling, which is strong on Ir, and can change which is lowest.", "r²SCAN can give a metal moments that are too large, or that the real one lacks, and can choose the wrong order."], "caution": "Some of these results are doubtful; see the notes after them.", "structure": {"cell": {"a": 16.596, "b": 5.525, "c": 6.891, "beta": 113.66}, "sites": [["Sr", "4i", 0.114, 0, 0.7078], ["Sr", "4i", 0.211, 0, 0.2919], ["Sr", "4i", 0.452, 0, 0.7115], ["Fe", "2a", 0, 0, 0], ["Ir", "4i", 0.3329, 0, 1], ["O", "4e", 0.25, 0.25, 0], ["O", "4i", 0.0538, 0, 0.3227], ["O", "4i", 0.281, 0, 0.6769], ["O", "4i", 0.3886, 0, 0.322], ["O", "8j", 0.0844, 0.2529, 0.0006]], "relaxed_in": "r²SCAN", "starting_structure": "a guess, made by putting other elements into another crystal's structure, and relaxing or resizing it with learned potentials", "slab": {"atoms": 84, "thickness_A": 12.6, "surface_cell": {"a": 5.52, "b": 16.6, "gamma": 90.0}}}, "values": {"surface_energy_J_per_m2": 0.77, "work_function_eV": 2.75, "tensile_surface_stress_averaged_over_directions_N_per_m": 1.9, "outer_atoms_move_out_from_slab_middle_A": {"O": 0.01}, "moment_within_spheres_of_topmost_atoms_μB": {"Ir": 0.72, "Fe": 3.79}, "their_moment_within_spheres_in_the_crystal_μB": {"Ir": 0.73, "Fe": 3.8}}, "ground_state": {"method": "r²SCAN", "program": "dft", "energy_above_hull_meV_per_atom": 0, "magnetic_order": "ferromagnetic", "kind_of_order_is_decided_in_this_method": false}, "notes_on_the_results": {"notes": ["Relaxing doubles the face's cell.", "In r²SCAN+U (U = 2.5 eV on Fe) the crystal is a metal. Here it's relaxed and cut without the U, which our slabs keep only for closed shells, or for magnets with a clear gap. The slab's d or f electrons may still have settled in other orbitals than the crystal's, which isn't checked directly.", "The remaining notes are on the crystal's structure and ground state.", "The magnetic order is undecided, since the lowest states are too close to rank with confidence.", "The ground state's Fermi level lies about 0.6 eV below a gap of about 0.5 eV, with 3 holes between them for every 21 atoms.", "Spin–orbit coupling takes the ground state's density of states at the Fermi level from 0.07 to 0.20 per eV per atom."]}, "run_times": {"this_property": ["The learned potential PET-OMat, first guess at the structure, which DFT may not use (21 atoms): 14 s on 4 vCPUs (AMD EPYC).", "The learned potential PET-OMat, screening and relaxations of candidate slabs, 4 runs: from 1.8 min (at most 161 atoms, 1 face) to 7.8 min (at most 96 atoms, 16 faces) on 16 vCPUs, summing to 16 min.", "r²SCAN relaxation in a fixed cell, 4 runs (spin-polarised, cell with vacuum): from 4.8 min (84 atoms, 21 k-points, 7 steps) to 17 min (42 atoms, 30 k-points, 10 steps) on 16 vCPUs (Intel Xeon), summing to 45 min.", "r²SCAN single point, 8 runs (spin-polarised): from 2.9 min (21 atoms, 728 k-points) to 16 min (84 atoms, 35 k-points, cell with vacuum) on 16 vCPUs, summing to 62 min.", "r²SCAN single point with band energies (42 atoms, 56 k-points, bands at 20 k-points, spin-polarised, cell with vacuum): 12 min on 16 vCPUs (Intel Xeon).", "Together these used 36 vCPU-hours.", "These runs were for 4 cuts of its faces together."]}}